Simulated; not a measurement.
{"formula": "Pt5SnP", "space_group": "P4/mmm", "property": "shifts of the vibrations at Γ with pressure", "method": {"name": "harmonic modes at Γ, from force constants by perturbation theory in r²SCAN, in cells with 2% less and more volume, with the shape and atoms relaxed", "program": "The DFT code, with our own scripts for the modes and their slopes", "known_error": "In our only test on a metal, Sb, the slope was nearly twice the measured one, while in 14 insulators without moments, half of 62 measured slopes, all under 10 cm⁻¹ per GPa, were met within 0.4."}, "notes": ["A Grüneisen parameter is −d ln ν/d ln V, and a slope is that times the frequency over the bulk modulus, both at zero pressure and 0 K.", "Under 50 cm⁻¹ neither a Grüneisen parameter nor a slope counts as a value, since a small error in the forces can change them much.", "In our tests, two codes' Grüneisen parameters differed by up to 0.15 for lines above 170 cm⁻¹, and mostly by up to 0.4 for those from 90 to 150, and none under 90 was compared. For a line near 90 cm⁻¹ that pressure softens fast, they were −5.9 and −4.4.", "In our tests on 20 non-magnetic metals in r²SCAN, 1.5 times the k-points along each axis changed the highest line's Grüneisen parameter by 3% or less in 18, and by 10 and 14% in the other two.", "The k-points can move a metal's low modes far: in our tests a denser mesh raised one by half in one metal, and made a large imaginary one real in another.", "Wavevectors q are in the reciprocal axes of the conventional cell.", "The values leave out spin–orbit coupling."], "caution": "Some of these results are doubtful; see the notes after them.", "values": {"highest_mode_slope_cm-1_per_GPa": 3.4, "highest_mode_gruneisen_parameter": 2.16, "least_gruneisen_parameter_of_modes_from_50_cm-1": 2.16, "modes": [{"frequency_cm-1": 50, "symmetry": "Eg", "allowed_in": "Raman", "gruneisen_parameter": null, "slope_cm-1_per_GPa": null, "kinetic_energy_and_motion": "Pt 100%"}, {"frequency_cm-1": 56, "symmetry": "Eu", "allowed_in": "infrared", "gruneisen_parameter": 7.0, "slope_cm-1_per_GPa": 1.8, "kinetic_energy_and_motion": "Pt 83%, Sn 16%"}, {"frequency_cm-1": 61, "symmetry": "B2u", "allowed_in": "neither Raman nor infrared", "gruneisen_parameter": 5.3, "slope_cm-1_per_GPa": 1.5, "kinetic_energy_and_motion": "Pt 100%"}, {"frequency_cm-1": 97, "symmetry": "A2u", "allowed_in": "infrared", "gruneisen_parameter": 4.1, "slope_cm-1_per_GPa": 1.8, "kinetic_energy_and_motion": "Pt 55%, Sn 44%"}, {"frequency_cm-1": 110, "symmetry": "B1g", "allowed_in": "Raman", "gruneisen_parameter": 2.9, "slope_cm-1_per_GPa": 1.5, "kinetic_energy_and_motion": "Pt 100%"}, {"frequency_cm-1": 128, "symmetry": "Eu", "allowed_in": "infrared", "gruneisen_parameter": 3.0, "slope_cm-1_per_GPa": 1.7, "kinetic_energy_and_motion": "Sn 58%, Pt 40%"}, {"frequency_cm-1": 132, "symmetry": "A1g", "allowed_in": "Raman", "gruneisen_parameter": 2.9, "slope_cm-1_per_GPa": 1.8, "kinetic_energy_and_motion": "Pt 100%"}, {"frequency_cm-1": 147, "symmetry": "A2u", "allowed_in": "infrared", "gruneisen_parameter": 3.5, "slope_cm-1_per_GPa": 2.4, "kinetic_energy_and_motion": "Pt 56%, Sn 44%"}, {"frequency_cm-1": 159, "symmetry": "Eg", "allowed_in": "Raman", "gruneisen_parameter": 2.4, "slope_cm-1_per_GPa": 1.8, "kinetic_energy_and_motion": "Pt 100%"}, {"frequency_cm-1": 159, "symmetry": "Eu", "allowed_in": "infrared", "gruneisen_parameter": 2.6, "slope_cm-1_per_GPa": 1.9, "kinetic_energy_and_motion": "Pt 75%, Sn 15%"}, {"frequency_cm-1": 260, "symmetry": "Eu", "allowed_in": "infrared", "gruneisen_parameter": 3.16, "slope_cm-1_per_GPa": 3.8, "kinetic_energy_and_motion": "P 85%; stretches Pt–P"}, {"frequency_cm-1": 345, "symmetry": "A2u", "allowed_in": "infrared", "gruneisen_parameter": 2.16, "slope_cm-1_per_GPa": 3.4, "kinetic_energy_and_motion": "P 97%; stretches Pt–P"}], "bulk_modulus_GPa": 218, "percent_change_of_axes_for_1_percent_of_volume": {"a": 0.3, "c": 0.41}}, "structure": {"cell": {"a": 3.956, "c": 7.11}, "sites": [["Pt", "1a", 0, 0, 0], ["Pt", "4i", 0, 0.5, 0.2997], ["Sn", "1c", 0.5, 0.5, 0], ["P", "1b", 0, 0, 0.5]], "relaxed_in": "r²SCAN", "starting_structure": "a calculated one from the Materials Project"}, "ground_state": {"method": "r²SCAN", "program": "dft", "energy_above_hull_meV_per_atom": 19, "magnetic_order": "none"}, "notes_on_the_results": {"notes": ["If it's really a metal, free electrons largely hide the infrared lines.", "Its harmonic spectrum, by frozen waves, leaves it unsettled whether any mode is imaginary. The lowest came out at 14i cm⁻¹ at q = (3/8, 3/8, 1/2)."]}, "run_times": {"this_property": ["r²SCAN relaxation in a fixed cell, 5 runs (7 atoms, 810 k-points): from 10 s (2 steps) to 12 s (3 steps) on 16 vCPUs (Intel Xeon), summing to 54 s.", "r²SCAN DFPT Γ-point phonons with their ground state, 3 runs (7 atoms, 810 k-points): 12 min each on 16 vCPUs (Intel Xeon), summing to 36 min.", "Together these used 9.9 vCPU-hours."]}}